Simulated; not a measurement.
{"material": "amorphous SiO₂/largely crystalline HfO₂ with an oxide layer of 75% Yb and 25% Ba", "family": "dipole layers between amorphous silica and largely crystalline hafnia", "design": {"dopant": "Ba", "codopant": "Yb", "share": 75}, "added_cations_1e14_per_cm2": {"Ba": 1.81, "Yb": 5.44}, "method": "Learned potentials made this structure. NEP89 quenched the two films, and PET-MAD relaxed them, and then, with every mass set to 25 u, melted the middle of the stack at 5000 K, held it at 3200 K for 4.5 ps, cooled it to 1400 K in 9 ps and then to 100 K, and relaxed it. r²SCAN in VASP at 420 eV (PAW, Γ point, dipole correction) then relaxed it for up to 12 steps, towards 0.12 eV/Å. Atoms tagged 0 stayed where the potentials put them, and those tagged 2 moved as one body. A threshold shift is the vacuum step of a blank, which is the same stack with a layer of HfO₂, less this stack's. The learned potential is poor for open 4f shells, so it melted Lu in place of Yb, and only the DFT relaxation tells the two apart. There Yb is trivalent, with its 4f electrons held in the core, so their levels are left out of the gap. Our DFT code has no PAW file of Eu, Gd or Yb with 4f in the core, so VASP calculated these cells. The undoped ones are our DFT code's.", "check_against_measurements": "This method missed its check: for six elements, differences between mean shifts were 0.32 V off, where 0.25 was allowed and predicting no change gives 0.44. That supports a large change's direction, and not its size. The other quantities are unchecked. No measured shift was compared for Ba. No measured shift was compared for Yb.", "limits": "There is no silicon channel, gate metal or fixed charge, and the layer was put at the interface by hand. The potentials have no explicit long-range electrostatics. PET-MAD's energies favour large dipoles more than r²SCAN's do, so it probably exaggerates differences between layers. The slab's free faces can set its gap. The melt's height is fixed by an assumed volume for each oxide, which the added thickness mostly repeats.", "note": "This is one small glass. Its step scatters from glass to glass by 0.6 to 1.2 V, depending on the layer, so only the mean of many is a prediction. A state's shares are of its weight inside VASP's PAW spheres, and another division would give other shares.", "zero_of_the_shifts": "The blank only adds HfO₂ to HfO₂, which should shift nothing, yet its vacuum step lies 0.26 ± 0.05 V from that of the stack with no layer, for an unknown cause. So the zero of these shifts is unsure by about that much, and those from the blank were mostly more negative than the measured ones.", "threshold_shift_of_all_cells_V": {"mean": -0.688, "standard_error": 0.084, "cells": 128, "mean_from_the_stack_with_no_layer": -0.423}, "r2SCAN": {"vacuum_step_hafnia_less_silica_eV": -0.925, "slab_gap_eV": 4.191, "highest_filled_state_shares": {"O": 0.91, "Si": 0.0, "Hf": 0.03, "Yb": 0.06, "Ba": 0.0}, "lowest_empty_state_shares": {"O": 0.14, "Si": 0.0, "Hf": 0.85, "Yb": 0.01, "Ba": 0.0}, "threshold_shift_V": -1.002, "largest_force_left_eV_per_angstrom": 0.843, "dopants": {"Ba": {"effective_coordination_number": 5.54, "oxygen_bond_angstrom": 2.78, "share_of_its_oxygens_on_Si": 0.42, "share_of_its_oxygens_on_Hf": 0.67}, "Yb": {"effective_coordination_number": 5.53, "oxygen_bond_angstrom": 2.204, "share_of_its_oxygens_on_Si": 0.48, "share_of_its_oxygens_on_Hf": 0.66}}, "Si_O_Si_bridges": 39, "oxygens_on_one_Si": 17, "O_O_bonds": 0}, "structure_from_the_learned_potentials": {"cell_angstrom": [10.5, 10.5, 29.0], "elements": "O O O O Si O O Si Si Si O O Si O O O O Si Si O O O O O Si Si O Si O O O O O Si Si Si O Si Si Si Si O O O O O O Si O O O O O O O O O O Si Si Si O O Si O O Si O O O Si O O O O O Hf O O Hf O O O O Hf O O O O O O O Hf O Hf O Hf O O Hf O O Hf Hf Hf Hf O Hf Hf O O Hf O O Hf O O O O O O Hf Hf O Hf O O O O O Hf Hf Hf O O Hf O Hf O O Hf O O O O Yb Yb Yb Yb O O Yb O O O O O Ba O Ba O O Yb", "tags": "1011010000011000100100010110010101111111100011011001010111101110100100012111122221221221111122111222111211122112121221212111211212122222122112221111111111111111111", "positions_angstrom": [[1.494, 6.146, 10.879], [8.428, 9.501, 7.346], [1.34, 2.659, 9.429], [0.212, 7.479, 16.355], [6.46, 1.243, 5.87], [9.062, 10.438, 9.957], [7.334, 5.438, 5.587], [0.918, 10.482, 6.384], [5.293, 10.36, 8.115], [8.407, 6.592, 6.045], [3.147, 2.494, 5.953], [9.175, 8.468, 11.831], [9.142, 8.888, 10.301], [2.041, 4.934, 5.923], [6.105, 4.55, 7.837], [6.341, 0.931, 7.462], [5.019, 10.174, 9.691], [0.314, 2.493, 8.197], [7.405, 8.448, 8.042], [2.827, 8.692, 9.459], [0.814, 1.424, 7.107], [8.409, 8.034, 5.215], [5.873, 8.886, 7.653], [4.686, 5.148, 10.11], [0.693, 5.272, 6.791], [3.556, 0.972, 12.279], [5.032, 1.39, 11.771], [3.574, 0.929, 5.998], [9.287, 2.164, 8.59], [5.258, 2.682, 9.519], [3.861, 0.274, 7.474], [3.266, 10.001, 11.697], [2.281, 0.068, 5.486], [1.39, 9.312, 9.132], [1.799, 6.969, 16.428], [0.686, 3.032, 14.971], [4.222, 5.561, 12.833], [0.551, 6.376, 9.612], [8.923, 1.531, 10.077], [9.541, 7.443, 17.504], [4.027, 9.133, 10.532], [7.872, 6.982, 7.537], [10.147, 10.115, 5.436], [5.003, 0.852, 5.2], [6.368, 9.686, 13.265], [0.158, 8.262, 9.658], [0.218, 3.897, 7.456], [5.961, 2.402, 10.956], [2.328, 1.896, 11.735], [9.927, 5.966, 6.02], [1.153, 6.205, 8.019], [7.62, 7.007, 13.95], [7.592, 0.254, 5.21], [4.762, 7.964, 11.252], [3.555, 4.084, 7.964], [7.489, 1.905, 10.69], [6.575, 6.159, 11.746], [5.987, 3.727, 11.862], [1.166, 1.64, 10.669], [6.264, 4.364, 6.205], [5.276, 5.203, 11.641], [1.22, 0.167, 9.979], [9.566, 5.92, 9.97], [4.898, 4.13, 8.877], [10.12, 1.877, 11.172], [6.743, 2.852, 5.755], [3.355, 4.049, 6.338], [0.694, 1.407, 14.979], [0.94, 9.397, 7.588], [4.732, 4.597, 5.65], [8.635, 9.6, 5.737], [7.781, 8.33, 9.62], [4.598, 9.54, 21.985], [0.754, 8.07, 19.766], [2.722, 8.228, 16.775], [6.143, 0.891, 19.914], [2.224, 9.385, 19.613], [7.367, 0.793, 23.744], [2.069, 9.538, 21.778], [0.827, 2.54, 23.367], [7.366, 7.796, 23.756], [6.161, 4.556, 19.408], [7.366, 4.289, 23.75], [4.923, 4.294, 23.793], [4.709, 8.382, 17.13], [4.923, 7.788, 23.795], [4.602, 2.542, 21.979], [8.499, 7.949, 20.257], [1.207, 10.187, 18.04], [8.573, 4.174, 20.268], [3.407, 4.457, 20.1], [9.901, 5.723, 13.449], [6.072, 2.54, 23.373], [9.845, 9.539, 21.987], [4.845, 0.827, 18.396], [8.308, 6.638, 16.771], [9.814, 0.45, 18.192], [4.924, 0.792, 23.795], [7.318, 6.049, 21.795], [6.07, 9.54, 23.376], [0.859, 4.259, 19.705], [3.437, 2.328, 18.057], [7.688, 2.52, 16.273], [0.821, 6.04, 23.369], [2.244, 2.743, 19.648], [7.238, 9.39, 19.61], [3.06, 0.845, 20.141], [3.483, 7.79, 22.264], [6.066, 6.041, 23.376], [0.701, 2.053, 18.399], [9.082, 8.942, 17.963], [8.73, 7.792, 22.278], [6.276, 9.678, 17.823], [7.316, 9.542, 21.791], [7.224, 2.772, 19.562], [4.6, 6.042, 21.976], [10.179, 4.294, 23.798], [8.622, 3.026, 18.062], [2.12, 7.793, 23.742], [8.672, 0.586, 19.853], [9.846, 6.044, 21.983], [4.741, 6.007, 19.448], [5.271, 0.054, 14.681], [6.086, 7.503, 19.546], [3.486, 4.291, 22.261], [8.96, 0.884, 16.509], [3.98, 9.476, 18.714], [2.073, 2.543, 21.778], [3.222, 7.409, 20.053], [2.12, 4.287, 23.735], [8.5, 5.638, 15.009], [3.488, 0.79, 22.262], [8.734, 4.292, 22.276], [10.18, 0.792, 23.796], [9.849, 2.544, 21.984], [0.825, 9.538, 23.368], [9.887, 6.221, 18.595], [8.737, 0.792, 22.273], [2.12, 0.788, 23.732], [6.77, 1.277, 14.995], [1.392, 6.236, 19.735], [2.07, 6.047, 21.783], [10.177, 7.788, 23.8], [7.322, 2.546, 21.789], [7.1, 4.274, 15.369], [2.126, 1.162, 16.625], [5.702, 7.692, 13.148], [1.622, 5.606, 13.006], [8.653, 6.388, 11.861], [4.175, 0.292, 16.454], [2.187, 6.255, 15.028], [0.009, 4.05, 17.768], [1.671, 3.363, 16.271], [9.718, 3.702, 15.542], [3.666, 0.979, 13.88], [1.851, 5.915, 17.718], [6.234, 2.275, 17.673], [8.782, 10.032, 14.158], [1.322, 3.706, 13.669], [4.16, 4.469, 15.686], [5.063, 8.518, 15.17], [4.7, 6.377, 17.501], [7.861, 6.041, 19.619]]}, "structure_after_r2SCAN": {"cell_angstrom": [10.5, 10.5, 29.0], "elements": "O O O O Si O O Si Si Si O O Si O O O O Si Si O O O O O Si Si O Si O O O O O Si Si Si O Si Si Si Si O O O O O O Si O O O O O O O O O O Si Si Si O O Si O O Si O O O Si O O O O O Hf O O Hf O O O O Hf O O O O O O O Hf O Hf O Hf O O Hf O O Hf Hf Hf Hf O Hf Hf O O Hf O O Hf O O O O O O Hf Hf O Hf O O O O O Hf Hf Hf O O Hf O Hf O O Hf O O O O Yb Yb Yb Yb O O Yb O O O O O Ba O Ba O O Yb", "tags": "1011010000011000100100010110010101111111100011011001010111101110100100012111122221221221111122111222111211122112121221212111211212122222122112221111111111111111111", "positions_angstrom": [[1.65, 6.312, 10.794], [8.428, 9.501, 7.346], [1.366, 2.642, 9.412], [0.884, 7.666, 16.247], [6.46, 1.243, 5.87], [9.123, 10.419, 9.962], [7.334, 5.438, 5.587], [0.918, 10.482, 6.384], [5.293, 10.36, 8.115], [8.407, 6.592, 6.045], [3.147, 2.494, 5.953], [9.26, 8.388, 11.797], [9.157, 8.868, 10.294], [2.041, 4.934, 5.923], [6.105, 4.55, 7.837], [6.341, 0.931, 7.462], [5.016, 10.182, 9.693], [0.314, 2.493, 8.197], [7.405, 8.448, 8.042], [2.838, 8.702, 9.458], [0.814, 1.424, 7.107], [8.409, 8.034, 5.215], [5.873, 8.886, 7.653], [4.747, 5.166, 10.089], [0.693, 5.272, 6.791], [3.568, 0.95, 12.306], [5.059, 1.402, 11.832], [3.574, 0.929, 5.998], [9.287, 2.164, 8.59], [5.224, 2.674, 9.529], [3.861, 0.274, 7.474], [3.326, 9.968, 11.728], [2.281, 0.068, 5.486], [1.398, 9.317, 9.13], [2.435, 7.096, 16.265], [1.105, 3.196, 14.664], [4.469, 5.622, 12.768], [0.623, 6.416, 9.589], [8.94, 1.508, 10.072], [10.32, 7.613, 17.505], [4.048, 9.11, 10.524], [7.872, 6.982, 7.537], [10.147, 10.115, 5.436], [5.003, 0.852, 5.2], [6.56, 9.628, 12.964], [0.166, 8.251, 9.62], [0.218, 3.897, 7.456], [5.98, 2.369, 10.936], [2.364, 1.859, 11.718], [9.927, 5.966, 6.02], [1.153, 6.205, 8.019], [7.821, 6.88, 13.904], [7.592, 0.254, 5.21], [4.785, 7.926, 11.214], [3.555, 4.084, 7.964], [7.48, 1.845, 10.627], [6.775, 6.153, 11.597], [6.096, 3.72, 11.804], [1.181, 1.642, 10.666], [6.264, 4.364, 6.205], [5.466, 5.215, 11.551], [1.237, 0.156, 9.998], [9.69, 5.85, 9.971], [4.898, 4.13, 8.877], [10.134, 1.908, 11.152], [6.743, 2.852, 5.755], [3.355, 4.049, 6.338], [1.141, 1.589, 14.62], [0.94, 9.397, 7.588], [4.732, 4.597, 5.65], [8.635, 9.6, 5.737], [7.787, 8.345, 9.614], [5.233, 9.484, 21.44], [1.305, 8.042, 18.893], [3.381, 8.252, 16.929], [6.782, 0.85, 19.469], [2.866, 9.308, 18.84], [8.002, 0.738, 23.199], [2.704, 9.482, 21.233], [1.462, 2.484, 22.822], [8.002, 7.74, 23.211], [6.765, 4.489, 18.973], [8.001, 4.233, 23.206], [5.558, 4.238, 23.248], [5.486, 8.311, 17.006], [5.558, 7.732, 23.25], [5.237, 2.486, 21.434], [9.092, 7.869, 19.705], [1.778, 10.308, 17.461], [9.223, 4.123, 19.687], [4.051, 4.391, 19.607], [10.282, 5.987, 13.487], [6.707, 2.485, 22.828], [10.48, 9.484, 21.442], [5.394, 0.868, 18.011], [8.985, 6.867, 16.673], [10.375, 0.647, 17.692], [5.56, 0.737, 23.25], [7.953, 5.993, 21.25], [6.705, 9.484, 22.831], [1.507, 4.23, 19.337], [4.047, 2.423, 17.534], [8.192, 2.436, 15.86], [1.456, 5.985, 22.824], [2.871, 2.726, 19.139], [7.932, 9.44, 19.082], [3.668, 0.834, 19.55], [4.119, 7.735, 21.719], [6.701, 5.986, 22.831], [1.33, 2.099, 17.982], [9.678, 9.145, 17.676], [9.366, 7.736, 21.733], [6.992, 9.716, 17.305], [7.951, 9.486, 21.246], [7.841, 2.681, 19.117], [5.236, 5.987, 21.431], [10.814, 4.238, 23.253], [9.284, 2.652, 17.655], [2.755, 7.738, 23.197], [9.294, 0.623, 19.439], [10.482, 5.988, 21.438], [5.336, 5.9, 18.989], [5.594, 0.054, 14.398], [6.651, 7.485, 18.858], [4.122, 4.236, 21.716], [9.457, 0.814, 15.981], [4.845, 9.46, 18.542], [2.708, 2.487, 21.233], [3.802, 7.336, 19.55], [2.755, 4.232, 23.19], [8.937, 5.714, 15.001], [4.124, 0.735, 21.717], [9.37, 4.237, 21.731], [10.815, 0.736, 23.251], [10.484, 2.488, 21.439], [1.46, 9.482, 22.823], [10.521, 6.106, 18.298], [9.372, 0.736, 21.728], [2.755, 0.733, 23.187], [7.086, 1.275, 14.676], [1.971, 6.177, 19.3], [2.706, 5.991, 21.238], [10.813, 7.733, 23.255], [7.957, 2.491, 21.244], [7.588, 4.291, 15.268], [2.707, 1.277, 16.084], [5.903, 7.646, 13.036], [2.048, 5.877, 12.861], [8.878, 6.29, 11.89], [4.662, 0.231, 16.221], [2.806, 6.621, 14.778], [0.475, 4.016, 17.487], [2.118, 3.504, 15.94], [10.143, 3.806, 15.288], [3.751, 0.936, 13.91], [2.48, 5.85, 17.344], [6.808, 2.264, 17.306], [8.902, 9.483, 14.342], [1.688, 3.965, 13.391], [4.625, 4.467, 15.357], [5.565, 8.549, 15.023], [5.258, 6.254, 17.066], [8.41, 5.991, 19.072]]}, "run_times": ["melt and quench of 2 cells with the learned potential PET-MAD, 64 runs (163 atoms): 3,443 to 9,035 s each on 4 vCPUs (AMD EPYC, Intel Xeon).", "r²SCAN relaxation in VASP, 128 runs (163 atoms): 1,469 to 5,126 s each on 16 vCPUs (AMD EPYC, Intel Xeon).", "HSE06 single point in VASP, 4 runs (163 atoms): 1,320 to 2,649 s each on 16 vCPUs (AMD EPYC, Intel Xeon)."]}